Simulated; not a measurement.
{"material": "amorphous SiO₂/largely crystalline HfO₂ with an oxide layer of 50% La and 50% Lu, at 10.9×10¹⁴ cations/cm²", "family": "thinner and thicker dipole layers between amorphous silica and largely crystalline hafnia", "design": {"dopant": "La", "codopant": "Lu", "share": 50, "cations": 12}, "added_cations_1e14_per_cm2": {"La": 5.44, "Lu": 5.44}, "method": "Learned potentials made this structure. NEP89 quenched the two films, and PET-MAD relaxed them, and then, with every mass set to 25 u, melted the middle of the stack at 5000 K, held it at 3200 K for 4.5 ps, cooled it to 1400 K in 9 ps and then to 100 K, and relaxed it. r²SCAN at 500 eV (PAW, Γ point, dipole correction) then relaxed it for up to 12 steps, towards 0.12 eV/Å. Atoms tagged 0 stayed where the potentials put them, and those tagged 2 moved as one body. The undoped stacks' and crystalline oxides' values were calculated beforehand in the DFT code, with the same PAW files. A threshold shift is the vacuum step of a blank, which is the same stack with a layer of HfO₂, less this stack's. The blank's layer has as many cations as this one. What HSE06 adds to the blank is taken from a blank with eight. No cell was tested for whether bonds still join the silica to the hafnia.", "check_against_measurements": "At this dose the method failed its check. With La, Al and Y, mean shifts from the blank were 0.37 V off, where predicting no shift gives 0.29, though the three came out in the measured order. From the stack with no layer, which wasn't the check's zero, they were 0.20 V off. The measured values were interpolated or scaled from other doses, and the other elements and quantities are unchecked at this one. Measured with La alone, in other stacks: −55 mV for each 10¹⁴/cm² (Suarez-Segovia et al., IEEE Electron Device Letters), and −0.35 V from a cap of unknown dose (Sato et al., VLSI Symposium 2008). No measured shift was compared for Lu.", "limits": "There is no silicon channel, gate metal or fixed charge, and the layer was put at the interface by hand. The potentials have no explicit long-range electrostatics. PET-MAD's energies favour large dipoles more than r²SCAN's do, so it probably exaggerates differences between layers. The slab's free faces can set its gap. The melt's height is fixed by an assumed volume for each oxide, which the added thickness mostly repeats.", "note": "This is one small glass. Its step scatters from glass to glass by 0.6 to 1.2 V, depending on the layer, so only the mean of many is a prediction. A state's shares are as the DFT code divides it among the atoms, and another division would give other shares.", "zero_of_the_shifts": "The blank only adds HfO₂ to HfO₂, which should shift nothing, yet its vacuum step lies 0.41 ± 0.05 V from that of the stack with no layer, for an unknown cause. So the zero of these shifts is unsure by about that much, and those from the blank were mostly more negative than the measured ones.", "threshold_shift_of_all_cells_V": {"mean": -0.626, "standard_error": 0.07, "cells": 127, "mean_from_the_stack_with_no_layer": -0.213}, "r2SCAN": {"vacuum_step_hafnia_less_silica_eV": -1.27, "slab_gap_eV": 4.118, "highest_filled_state_shares": {"O": 0.9, "Si": 0.01, "Hf": 0.01, "La": 0.06, "Lu": 0.03}, "lowest_empty_state_shares": {"O": 0.43, "Si": 0.0, "Hf": 0.52, "La": 0.04, "Lu": 0.02}, "threshold_shift_V": 1.177, "largest_force_left_eV_per_angstrom": 0.109, "dopants": {"La": {"effective_coordination_number": 4.77, "oxygen_bond_angstrom": 2.415, "share_of_its_oxygens_on_Si": 0.44, "share_of_its_oxygens_on_Hf": 0.48}, "Lu": {"effective_coordination_number": 5.47, "oxygen_bond_angstrom": 2.203, "share_of_its_oxygens_on_Si": 0.28, "share_of_its_oxygens_on_Hf": 0.69}}, "Si_O_Si_bridges": 41, "oxygens_on_one_Si": 14, "O_O_bonds": 0}, "HSE06_on_that_structure": {"vacuum_step_hafnia_less_silica_eV": -1.415, "slab_gap_eV": 5.146}, "structure_from_the_learned_potentials": {"cell_angstrom": [10.5, 10.5, 30.0], "elements": "O O O O Si O O Si O O O Si O O Si O O Si O O O O O O O O O O Si O Si O Si O O Si O Si O O O O Si O Si O O Si O O Si Si Si O O Si O O O O O Si Si O Si Si O Si Si Si O O O O O O O O O O O Hf Hf O Hf Hf O O O O O O O O O O O O O Hf O Hf O Hf O O O Hf O O O O Hf O O O O O Hf O Hf O Hf Hf Hf Hf Hf Hf Hf Hf O O O Hf Hf O O Hf O O O Hf O Hf O O O O La Lu O O O O O Lu O La O Lu O La La O Lu O La Lu O O La Lu O O", "tags": "101111010100111100110011010010011000100010010101010101110000000101001001112111112221212111222121222222121211122211112212112111112122122222221112111111111111111111111111111111", "positions_angstrom": [[1.007, 1.761, 9.818], [8.316, 8.392, 5.2], [8.835, 7.373, 16.456], [4.008, 0.009, 12.551], [4.167, 9.809, 11.123], [0.25, 8.562, 12.767], [6.318, 6.711, 5.022], [7.778, 6.64, 15.454], [1.421, 1.264, 5.276], [6.673, 0.642, 10.035], [6.534, 1.057, 5.701], [5.37, 5.598, 5.714], [7.352, 6.928, 11.971], [4.382, 5.333, 9.424], [6.96, 9.671, 10.662], [10.437, 2.707, 14.147], [9.181, 1.003, 5.342], [1.27, 0.757, 8.573], [0.945, 7.385, 10.391], [9.526, 1.961, 11.717], [0.269, 9.429, 5.476], [5.67, 9.144, 5.508], [7.347, 9.5, 12.24], [3.013, 7.502, 8.629], [2.613, 5.385, 7.317], [5.066, 3.446, 11.687], [7.86, 4.992, 7.878], [8.038, 2.604, 7.058], [8.505, 5.954, 11.341], [3.978, 0.631, 5.477], [2.709, 4.539, 5.932], [8.939, 6.181, 9.781], [6.784, 8.113, 12.97], [3.137, 3.019, 6.23], [5.168, 0.045, 7.774], [8.206, 8.943, 8.101], [1.382, 9.703, 9.116], [0.126, 0.5, 5.859], [1.202, 4.577, 5.34], [2.591, 0.856, 7.646], [5.483, 8.979, 10.624], [9.595, 8.329, 7.522], [6.825, 8.054, 5.783], [2.945, 8.787, 10.958], [2.78, 1.459, 6.145], [5.414, 2.528, 8.754], [8.992, 4.563, 5.538], [0.695, 7.222, 12.006], [10.44, 6.802, 5.548], [10.377, 10.017, 16.463], [10.389, 5.257, 6.021], [2.063, 8.319, 9.666], [3.793, 6.082, 8.157], [9.907, 6.112, 12.179], [9.629, 3.633, 9.608], [9.282, 1.838, 13.336], [3.939, 5.173, 5.045], [8.042, 10.459, 7.535], [7.034, 8.044, 7.412], [0.086, 0.824, 7.472], [4.993, 6.322, 7.114], [9.786, 8.22, 5.907], [7.77, 4.099, 6.528], [8.056, 8.951, 9.705], [9.235, 4.966, 8.747], [5.348, 0.988, 9.087], [6.305, 4.276, 5.87], [5.329, 0.082, 6.151], [0.019, 2.806, 10.708], [7.97, 1.132, 6.423], [10.423, 5.112, 7.655], [4.063, 0.608, 10.072], [1.318, 8.322, 19.748], [9.582, 3.384, 21.36], [5.788, 7.226, 24.924], [1.897, 5.706, 19.01], [7.276, 0.023, 17.046], [9.61, 0.417, 21.394], [4.158, 0.244, 21.407], [9.921, 7.177, 21.314], [8.551, 1.975, 23.162], [1.831, 8.972, 24.55], [4.417, 0.223, 23.451], [4.615, 0.309, 19.051], [9.665, 3.725, 23.451], [5.621, 5.463, 20.776], [5.829, 5.47, 22.968], [8.958, 8.835, 18.952], [6.811, 0.32, 20.802], [0.288, 0.276, 19.205], [8.23, 7.221, 24.976], [2.979, 0.223, 24.975], [3.302, 5.473, 23.163], [2.334, 0.728, 14.699], [0.538, 7.225, 24.922], [7.058, 3.877, 20.778], [5.788, 3.722, 24.926], [0.581, 8.971, 22.965], [2.979, 3.722, 24.978], [1.83, 5.472, 24.55], [8.23, 0.222, 24.974], [7.083, 8.972, 24.552], [1.842, 2.31, 16.664], [1.831, 1.97, 24.55], [8.211, 5.369, 14.594], [0.579, 5.473, 22.964], [2.246, 2.315, 20.074], [5.245, 10.001, 17.336], [4.412, 3.792, 21.295], [3.302, 1.974, 23.162], [8.553, 8.972, 23.161], [8.55, 5.474, 23.16], [3.546, 2.442, 15.52], [1.056, 7.624, 15.373], [4.453, 7.187, 21.26], [7.211, 6.681, 20.574], [8.23, 3.724, 24.978], [5.829, 1.965, 22.968], [10.2, 9.083, 20.497], [0.578, 1.964, 22.966], [0.578, 1.214, 15.507], [0.234, 4.825, 16.539], [7.082, 1.971, 24.552], [5.456, 9.439, 20.604], [9.118, 0.224, 17.95], [5.428, 4.47, 17.22], [4.136, 2.007, 20.248], [0.28, 1.925, 20.361], [4.416, 3.724, 23.454], [7.782, 2.031, 21.088], [2.979, 7.222, 24.976], [5.83, 8.97, 22.968], [4.47, 3.098, 18.564], [9.667, 0.224, 23.449], [7.082, 5.472, 24.552], [3.302, 8.973, 23.161], [0.539, 3.725, 24.92], [4.417, 7.225, 23.452], [5.789, 0.224, 24.924], [0.538, 0.223, 24.922], [7.701, 7.958, 14.357], [9.352, 3.857, 17.57], [2.954, 3.392, 13.887], [9.667, 7.223, 23.449], [6.476, 6.295, 16.385], [7.279, 3.571, 17.256], [7.686, 4.551, 11.338], [3.506, 4.351, 16.519], [3.112, 2.332, 11.875], [8.834, 5.362, 20.73], [0.212, 3.32, 18.903], [9.639, 0.395, 14.038], [5.269, 7.914, 13.368], [5.922, 8.648, 18.806], [4.072, 8.898, 16.266], [9.84, 8.77, 14.653], [5.007, 1.108, 16.098], [3.156, 8.786, 14.23], [9.334, 1.929, 16.661], [7.07, 1.925, 15.874], [8.668, 1.813, 19.323], [2.019, 6.583, 20.986], [6.408, 4.332, 13.368], [8.961, 5.579, 18.64], [5.934, 4.122, 9.928], [1.9, 6.526, 12.828], [0.568, 7.13, 17.504], [7.348, 7.136, 18.396], [1.085, 3.593, 11.602], [5.533, 5.699, 18.795], [1.003, 4.87, 14.13], [2.247, 3.784, 18.211], [5.534, 3.431, 15.302], [7.795, 2.316, 13.814]]}, "structure_after_r2SCAN": {"cell_angstrom": [10.5, 10.5, 30.0], "elements": "O O O O Si O O Si O O O Si O O Si O O Si O O O O O O O O O O Si O Si O Si O O Si O Si O O O O Si O Si O O Si O O Si Si Si O O Si O O O O O Si Si O Si Si O Si Si Si O O O O O O O O O O O Hf Hf O Hf Hf O O O O O O O O O O O O O Hf O Hf O Hf O O O Hf O O O O Hf O O O O O Hf O Hf O Hf Hf Hf Hf Hf Hf Hf Hf O O O Hf Hf O O Hf O O O Hf O Hf O O O O La Lu O O O O O Lu O La O Lu O La La O Lu O La Lu O O La Lu O O", "tags": "101111010100111100110011010010011000100010010101010101110000000101001001112111112221212111222121222222121211122211112212112111112122122222221112111111111111111111111111111111", "positions_angstrom": [[1.026, 1.779, 9.798], [8.316, 8.392, 5.2], [8.886, 7.454, 16.328], [4.062, 0.057, 12.492], [4.186, 9.857, 11.066], [0.288, 8.627, 12.683], [6.318, 6.711, 5.022], [7.82, 6.72, 15.334], [1.421, 1.264, 5.276], [6.681, 0.718, 9.986], [6.534, 1.057, 5.701], [5.37, 5.598, 5.714], [7.407, 7.042, 11.87], [4.372, 5.324, 9.421], [6.965, 9.749, 10.618], [10.478, 2.767, 14.045], [9.181, 1.003, 5.342], [1.27, 0.757, 8.573], [0.977, 7.392, 10.343], [9.546, 1.966, 11.649], [0.269, 9.429, 5.476], [5.67, 9.144, 5.508], [7.318, 9.608, 12.203], [3.042, 7.517, 8.603], [2.613, 5.385, 7.317], [5.128, 3.459, 11.58], [7.86, 4.992, 7.878], [8.038, 2.604, 7.058], [8.544, 6.023, 11.302], [3.978, 0.631, 5.477], [2.709, 4.539, 5.932], [8.98, 6.218, 9.74], [6.807, 8.185, 12.89], [3.137, 3.019, 6.23], [5.168, 0.045, 7.774], [8.206, 8.943, 8.101], [1.384, 9.709, 9.101], [0.126, 0.5, 5.859], [1.202, 4.577, 5.34], [2.591, 0.856, 7.646], [5.499, 9.038, 10.546], [9.595, 8.329, 7.522], [6.825, 8.054, 5.783], [2.973, 8.826, 10.916], [2.78, 1.459, 6.145], [5.404, 2.568, 8.66], [8.992, 4.563, 5.538], [0.728, 7.269, 11.954], [10.44, 6.802, 5.548], [10.437, 10.102, 16.367], [10.389, 5.257, 6.021], [2.089, 8.334, 9.635], [3.793, 6.082, 8.157], [9.941, 6.172, 12.145], [9.61, 3.624, 9.58], [9.308, 1.893, 13.268], [3.939, 5.173, 5.045], [8.042, 10.459, 7.535], [7.034, 8.044, 7.412], [0.086, 0.824, 7.472], [4.993, 6.322, 7.114], [9.786, 8.22, 5.907], [7.77, 4.099, 6.528], [8.07, 8.994, 9.702], [9.235, 4.966, 8.747], [5.348, 1.04, 9.043], [6.305, 4.276, 5.87], [5.329, 0.082, 6.151], [0.037, 2.829, 10.666], [7.97, 1.132, 6.423], [10.423, 5.112, 7.655], [4.065, 0.661, 10.025], [1.381, 8.46, 19.602], [9.682, 3.53, 21.225], [5.883, 7.384, 24.793], [1.946, 5.799, 18.909], [7.331, 0.1, 16.941], [9.672, 0.568, 21.265], [4.221, 0.382, 21.282], [10.014, 7.33, 21.181], [8.646, 2.132, 23.03], [1.926, 9.129, 24.419], [4.512, 0.38, 23.32], [4.624, 0.417, 18.913], [9.759, 3.882, 23.32], [5.724, 5.594, 20.643], [5.924, 5.627, 22.837], [9.028, 8.932, 18.831], [6.837, 0.492, 20.665], [0.345, 0.402, 19.083], [8.325, 7.378, 24.845], [3.073, 0.38, 24.843], [3.397, 5.63, 23.031], [2.382, 0.795, 14.608], [0.632, 7.382, 24.791], [7.155, 4.021, 20.668], [5.883, 3.88, 24.794], [0.675, 9.128, 22.834], [3.073, 3.88, 24.847], [1.925, 5.63, 24.419], [8.324, 0.379, 24.843], [7.178, 9.129, 24.42], [1.885, 2.413, 16.54], [1.926, 2.128, 24.419], [8.232, 5.449, 14.47], [0.674, 5.63, 22.833], [2.316, 2.445, 19.96], [5.292, 10.084, 17.231], [4.489, 3.938, 21.16], [3.396, 2.131, 23.03], [8.648, 9.129, 23.03], [8.645, 5.631, 23.029], [3.606, 2.501, 15.424], [1.116, 7.72, 15.277], [4.541, 7.343, 21.13], [7.301, 6.81, 20.449], [8.324, 3.881, 24.846], [5.924, 2.122, 22.837], [10.272, 9.227, 20.362], [0.673, 2.121, 22.835], [0.635, 1.291, 15.411], [0.286, 4.919, 16.413], [7.176, 2.128, 24.421], [5.508, 9.569, 20.476], [9.166, 0.327, 17.831], [5.484, 4.582, 17.1], [4.205, 2.129, 20.123], [0.355, 2.066, 20.22], [4.511, 3.881, 23.323], [7.865, 2.163, 20.96], [3.073, 7.38, 24.844], [5.924, 9.128, 22.836], [4.541, 3.213, 18.434], [9.762, 0.381, 23.318], [7.176, 5.63, 24.421], [3.396, 9.13, 23.03], [0.633, 3.882, 24.789], [4.511, 7.382, 23.32], [5.884, 0.381, 24.792], [0.632, 0.38, 24.791], [7.73, 8.047, 14.265], [9.4, 3.956, 17.438], [3.033, 3.448, 13.785], [9.762, 7.381, 23.318], [6.523, 6.388, 16.27], [7.328, 3.666, 17.14], [7.714, 4.629, 11.3], [3.557, 4.463, 16.389], [3.134, 2.376, 11.785], [8.935, 5.506, 20.601], [0.272, 3.42, 18.754], [9.663, 0.456, 13.965], [5.299, 7.923, 13.277], [6.004, 8.772, 18.706], [4.141, 8.945, 16.182], [9.882, 8.841, 14.573], [5.06, 1.156, 15.96], [3.189, 8.82, 14.161], [9.383, 2.02, 16.546], [7.123, 1.993, 15.772], [8.723, 1.931, 19.188], [2.116, 6.746, 20.85], [6.385, 4.416, 13.288], [9.03, 5.682, 18.508], [5.998, 4.154, 9.834], [1.95, 6.59, 12.762], [0.624, 7.23, 17.411], [7.417, 7.252, 18.268], [1.098, 3.641, 11.536], [5.619, 5.817, 18.673], [1.089, 4.926, 14.084], [2.31, 3.884, 18.088], [5.573, 3.493, 15.214], [7.825, 2.384, 13.724]]}, "run_times": ["melt and quench of 2 cells with the learned potential PET-MAD, 64 runs (174 atoms): 2,757 to 5,370 s each on 4 vCPUs (AMD EPYC, Intel Xeon).", "r²SCAN relaxation, 128 runs (174 atoms): 119 to 1,285 s each on 16 vCPUs (AMD EPYC, Intel Xeon).", "HSE06 single point, 3 runs (174 atoms): 583 to 1,109 s each on 16 vCPUs (AMD EPYC, Intel Xeon)."]}